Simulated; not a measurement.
{"molecule": "AlMe2(PH3)", "what": "The cross section and rate for the ionisation of dimethyl(phosphine)aluminium by electrons, with its polarisability, in the gas", "formula": "C2H9AlP", "ligands": {"Me": "methyl", "PH3": "phosphine"}, "about": "Each species is calculated as one molecule in vacuum, in its lowest form found. Molecules are chosen to fill series, and some have never been made.", "series": ["The ions of MMe2(PH3), in the gas", "The ions of Al(PH3)X2, in the gas", "The ions of AlMe2L (L neutral), in the gas", "The ions of AlMeₙ(PH3), in the gas"], "method": {"structure": "The lowest form found of the neutral, a doublet, from starts that the learned potential OrbMol-v2 proposed. It was relaxed in ωB97X-D3(BJ), in PySCF.", "cross_section": "The binary-encounter-Bethe (BEB) model of Kim and Rudd (Phys. Rev. A 50, 3954), a formula with no fitted constant, on the binding and kinetic energies of Hartree–Fock orbitals from PySCF 2.15.1. Those are in def2-TZVP. The level with the largest share (96%) of the orbital that ωB97X-D3(BJ)'s ion lacks is moved to ωB97M-V's vertical ionisation energy, as is any that lies above that, and the others keep Hartree–Fock's energies, which are often too deep. The rates depend strongly on those levels, so they're rougher than the peak. It's the total over all the ions that a collision gives, but leaves out excitation followed by autoionisation. Orbitals of like energies are listed together. Atoms beyond Ne have that basis uncontracted, and SBKJC core potentials, after Huo and Kim (Chem. Phys. Lett. 319, 576). Ionisation from those cores is left out.", "on_G₀W₀'s_levels": "The same sum, on ωB97X-D3(BJ)'s orbitals in that basis, with their binding energies from PySCF's G₀W₀ (density-fitted, by analytic continuation), and with no level moved. Each estimates a band of the photoelectron spectrum, without spin–orbit coupling, though beyond about 20 eV a real band often breaks up into satellites. Levels that DFT puts deeper than 40 eV only keep DFT's energies, and are marked so. A level's make-up is Löwdin's, in the free atoms' orbitals. Each spin has levels of its own, which only roughly stand for the ion's multiplets.", "dipole_and_polarisability": "ωB97M-V without its VV10 term, in PySCF, with all electrons in x2c-TZVPPall and diffuse functions. The polarisability is the electronic part alone, from the dipole in small static fields."}, "checks_against_measurements": ["On 13 measured peak cross sections of main-group molecules (etchants, CO2 and halides of Si, Ga, Ge and Sn), BEB on Hartree–Fock's levels is off by a mean of 1.54 Å² (20.6%), and it misses the limits that were set beforehand (20% in values, 50% in their differences, and 85% of those with the right sign). Its mean signed error is -9.8%, and its largest is 3.71 Å². Its differences between related molecules are 38% off, and 10 of the 11 that are clearly not zero have the right sign. On those 13, BEB on G₀W₀'s levels is off by 22.7%, and misses the limits too. On 7 more (alcohols, oxides of nitrogen and C2H2), which are too few to judge, the two are off by 12.5% and 20.6%, or 16.1% and 19.5% with a rough value for SiMe4.", "The rates, and the cross sections away from the peak, aren't checked.", "On 240 measured photoelectron bands up to 20 eV, of 50 small closed-shell molecules with no metal (matched in order), G₀W₀ is off by a mean of 0.24 eV (1.6%) and at most 1.0 eV, which passes the limit of 3% that was set beforehand. On 58 measured first bands of closed shells, many with heavy atoms, G₀W₀ is off by a mean of 0.15 eV (1.3%) and at most 0.5 eV, which passes the limit of 3% that was set beforehand. Radicals' aren't checked.", "On 16 measured polarisabilities (of hydrides, halides, three metallocenes and OsO4), ωB97M-V is off by a mean of 0.31 Å³ (3.6%), which passes the limit of 6% that was set beforehand, as do its trends. It had no case like this one, so this counts as unchecked."], "vertical_ionisation_energy_eV": {"ωB97M-V": 5.86, "PBE0-D3(BJ)": 6.08, "r²SCAN-D4": 6.15, "B2GP-PLYP-D3(BJ)": 5.95, "CCSD(T)": 6.0}, "Hartree–Fock_orbitals_[binding_eV,kinetic_eV,electrons]": [[6.5, 12.3, 1, "moved to the ionisation energy"], [10.1, 26.6, 1], [10.3, 26.8, 1], [11.0, 21.4, 1], [11.3, 21.1, 1], [13.7, 19.8, 1], [13.9, 24.6, 5], [14.2, 23.9, 2], [14.4, 19.1, 1], [14.7, 15.4, 1], [15.7, 16.5, 4], [24.1, 32.4, 2], [24.3, 26.1, 2], [24.8, 14.8, 2], [304.0, 435.9, 4]], "BEB_cross_section_Å²": {"8 eV": 0.886, "10 eV": 1.55, "12 eV": 2.39, "15 eV": 3.94, "20 eV": 7.46, "30 eV": 11.8, "50 eV": 14.7, "70 eV": 14.8, "100 eV": 13.8, "200 eV": 10.3, "500 eV": 5.75, "1000 eV": 3.42}, "its_peak": {"eV": 60, "Å²": 14.9}, "BEB_rate_coefficient_for_Maxwellian_electrons_m³_per_s": {"kT = 2 eV": {"value": 2e-15, "with_the_methods'_highest_and_lowest_ionisation_energies": [1.7e-15, 2e-15]}, "kT = 3 eV": {"value": 8.3e-15, "with_the_methods'_highest_and_lowest_ionisation_energies": [7.3e-15, 8.3e-15]}, "kT = 5 eV": {"value": 3.4e-14, "with_the_methods'_highest_and_lowest_ionisation_energies": [3.1e-14, 3.4e-14]}, "kT = 10 eV": {"value": 1.3e-13, "with_the_methods'_highest_and_lowest_ionisation_energies": [1.3e-13, 1.3e-13]}}, "on_G₀W₀'s_levels": {"G₀W₀_levels_[binding_eV,kinetic_eV,electrons,make-up]": [[6.2, 13.1, 1, "54% Al 3p"], [9.5, 27.3, 1, "76% C 2p"], [9.7, 27.5, 1, "76% C 2p"], [10.5, 21.5, 1, "43% C 2p, 28% P 3p"], [10.7, 21.4, 1, "41% C 2p, 30% P 3p"], [13.2, 22.7, 2, "54% C 2p, 31% H 1s"], [13.2, 25.6, 4, "58% C 2p, 39% H 1s"], [13.5, 16.8, 1, "32% C 2p, 31% P 3p"], [13.5, 24.3, 2, "58% C 2p, 37% H 1s"], [13.7, 15.2, 1, "36% P 3p, 25% C 2p"], [14.6, 16.4, 1, "48% H 1s, 47% P 3p"], [14.7, 16.0, 1, "46% P 3p, 46% H 1s"], [14.9, 16.7, 2, "50% H 1s, 46% P 3p"], [21.3, 32.2, 4, "50% C 2s, 39% H 1s"], [22.0, 10.5, 2, "55% P 3s, 35% H 1s"], [278.2, 435.5, 4, "99% C 1s", "DFT's"]], "BEB_cross_section_Å²": {"8 eV": 0.626, "10 eV": 1.28, "12 eV": 2.25, "15 eV": 4.24, "20 eV": 8.15, "30 eV": 13.0, "50 eV": 16.0, "70 eV": 16.0, "100 eV": 14.8, "200 eV": 11.0, "500 eV": 6.14, "1000 eV": 3.64}, "its_peak": {"eV": 60, "Å²": 16.1}, "BEB_rate_coefficient_for_Maxwellian_electrons_m³_per_s": {"kT = 2 eV": 1.7e-15, "kT = 3 eV": 7.8e-15, "kT = 5 eV": 3.5e-14, "kT = 10 eV": 1.4e-13}, "agreement": "Its first level, at 6.21 eV, is 6% above ωB97M-V's vertical ionisation energy. Its peak is 8% above that on Hartree–Fock's levels, and its rate at kT = 3 eV is 6% below theirs."}, "in_ωB97M-V": {"dipole_moment_D": 2.95, "mean_polarisability_Å³": 16.3}, "atoms_in_ωB97X-D3(BJ)_Å": "Al 0.000 0.000 0.000; C 0.986 -1.652 0.452; H 1.117 -2.328 -0.409; H 0.449 -2.224 1.228; H 1.988 -1.425 0.859; C 0.038 1.537 1.241; H -0.313 2.476 0.780; H -0.613 1.348 2.113; H 1.055 1.714 1.634; P 1.203 0.847 -1.993; H 1.148 -0.056 -3.073; H 2.543 1.291 -2.176; H 0.552 1.948 -2.583", "run_times": ["ωB97X-D3(BJ) relaxations of a neutral species, with its vibrations, and its single points in four functionals and with spin–orbit coupling, and its ions at that structure, its Hartree–Fock orbitals and its dipole in small fields, in PySCF (13 atoms): 419 s on 4 vCPUs (Intel Xeon).", "ωB97X-D3(BJ) single points of a neutral and its cation, with the neutral's Hartree–Fock orbitals and G0W0 levels, in PySCF (13 atoms): 126 s on 4 vCPUs (Intel Xeon)."]}